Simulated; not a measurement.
{"material": "amorphous Be₀.₆Ta₀.₄O₁.₆ on 4H-SiC", "family": "amorphous insulators on GaN and silicon carbide", "design": {"channel": "4H-SiC", "host": "Be", "guest": "Ta", "share": 0.4, "nitrogen": 0}, "what": "one periodic stack of amorphous Be₀.₆Ta₀.₄O₁.₆ and 4H-SiC(0001), with two interfaces", "formula": "Be24Ta16C120H24O76Si120", "method": "Quenched from the melt with the learned potential PET-MAD, and partly relaxed in r²SCAN with the channel's inner planes held. The barriers use this stack's line-up, HSE06 edges for the channel, and dielectric-dependent PBE0 edges for the vibrating glass. The channel is two mirrored halves, whose backs are capped with hydrogen and face each other across a gap.", "check_against_measurements": {"summary": "Barriers for holes were compared with 18 photoemission values from three groups, mostly of simple oxides on GaN. A change of insulator within one group's values was 0.63 eV off, against 1.03 eV for predicting no change, but among the metal oxides alone it was hardly better than predicting no change. Barriers for electrons failed the same check (1.6 eV off, no better than no change), and oxynitrides, the interface's own dipole and the other properties are unchecked.", "properties": {"barrier for holes": {"bar": "missed, with an error in a change of 0.63 eV, where 0.5 was allowed and predicting no change gives 1.03", "least_change_taken_as_resolved": "0.65 eV"}}, "failed": {"barrier for electrons": "an error in a change of 1.63 eV, against a bar of 0.50 and 1.60 for predicting no change"}}, "known_limit": "Against 12 measured cases on GaN and SiC, ten of this method's conduction edges were within about 0.8 eV, as often high as low. MgO's was about 3 eV too low, and that of an oxide of Al and Ti 1.5 eV too high. So a change in the barrier for electrons between insulators was no better than predicting none.", "caveats": ["By our own rule, a cell is partly crystallised if its cations' strongest Bragg peak is over half a perfect crystal's. Glassy ones have 0.15 to 0.4 of it, and some lie between.", "The hybrid's gaps of these glasses can miss those of real films by about 2 eV either way. Silica's is 9.9 eV against a measured 8.9 (Afanas'ev and Stesmans, 2000), and MgO's barriers on GaN are 2.3 eV for holes and 0.1 for electrons, against a measured 1.2 and 2.8 (Supardan and colleagues, 2019)."], "quench_ps": 13.8, "partly_crystallised": false, "strongest_bragg_peak_of_the_cations": 0.22, "barriers_ev": {"electrons": 0.809, "holes": 2.276}, "r2scan_gap_at_one_k_point_ev": 2.438, "largest_force_left_ev_angstrom": 0.026, "structure_from_learned_potential": {"lattice_angstrom": [[9.228, 5.328, 0.0], [-9.228, 5.328, 0.0], [0.0, 0.0, 43.862]], "sites_fractional": [["Si", 0.0004, 0.4983, 0.6241], ["Si", 0.1588, 0.8219, 0.6279], ["Si", 0.9932, 0.9991, 0.6241], ["Si", 0.1589, 0.33, 0.623], ["Si", 0.34, 0.6673, 0.6264], ["Si", 0.3235, 0.1643, 0.6253], ["Si", 0.4915, 0.4938, 0.6209], ["Si", 0.6649, 0.8367, 0.6253], ["Si", 0.5023, 0.0056, 0.6271], ["Si", 0.662, 0.334, 0.6234], ["Si", 0.8223, 0.662, 0.6255], ["Si", 0.8308, 0.1715, 0.6228], ["C", 0.1686, 0.6643, 0.6112], ["C", 0.3281, 0.9962, 0.6139], ["C", 0.1603, 0.1637, 0.6094], ["C", 0.3266, 0.4968, 0.6097], ["C", 0.5004, 0.8381, 0.6113], ["C", 0.4935, 0.3272, 0.6092], ["C", 0.6605, 0.6669, 0.6101], ["C", 0.8296, 0.0014, 0.6102], ["C", 0.6635, 0.168, 0.6095], ["C", 0.8326, 0.501, 0.6109], ["C", 0.9945, 0.8301, 0.6126], ["C", 0.9969, 0.3338, 0.6087], ["Si", 0.1675, 0.6665, 0.568], ["Si", 0.3324, 0.9988, 0.5688], ["Si", 0.1658, 0.1661, 0.5669], ["Si", 0.3317, 0.4997, 0.567], ["Si", 0.5, 0.8346, 0.568], ["Si", 0.4985, 0.3314, 0.5668], ["Si", 0.666, 0.6674, 0.5672], ["Si", 0.8324, 0.0001, 0.5672], ["Si", 0.6657, 0.1664, 0.567], ["Si", 0.8336, 0.5005, 0.5675], ["Si", 0.9992, 0.8325, 0.5683], ["Si", 0.9996, 0.3337, 0.5665], ["C", 0.1667, 0.5, 0.5531], ["C", 0.3333, 0.8333, 0.5531], ["C", 0.1667, 1.0, 0.5531], ["C", 0.3333, 0.3333, 0.5531], ["C", 0.5, 0.6667, 0.5531], ["C", 0.5, 0.1667, 0.5531], ["C", 0.6667, 0.5, 0.5531], ["C", 0.8333, 0.8333, 0.5531], ["C", 0.6667, 1.0, 0.5531], ["C", 0.8333, 0.3333, 0.5531], ["C", 0.0, 0.6667, 0.5531], ["C", 0.0, 0.1667, 0.5531], ["Si", 0.1667, 0.5, 0.51], ["Si", 0.3333, 0.8333, 0.51], ["Si", 0.1667, 1.0, 0.51], ["Si", 0.3333, 0.3333, 0.51], ["Si", 0.5, 0.6667, 0.51], ["Si", 0.5, 0.1667, 0.51], ["Si", 0.6667, 0.5, 0.51], ["Si", 0.8333, 0.8333, 0.51], ["Si", 0.6667, 1.0, 0.51], ["Si", 0.8333, 0.3333, 0.51], ["Si", 0.0, 0.6667, 0.51], ["Si", 0.0, 0.1667, 0.51], ["C", 0.1667, 0.6667, 0.4956], ["C", 0.3333, 0.0, 0.4956], ["C", 0.1667, 0.1667, 0.4956], ["C", 0.3333, 0.5, 0.4956], ["C", 0.5, 0.8333, 0.4956], ["C", 0.5, 0.3333, 0.4956], ["C", 0.6667, 0.6667, 0.4956], ["C", 0.8333, 0.0, 0.4956], ["C", 0.6667, 0.1667, 0.4956], ["C", 0.8333, 0.5, 0.4956], ["C", 0.0, 0.8333, 0.4956], ["C", 0.0, 0.3333, 0.4956], ["Si", 0.1667, 0.6667, 0.4526], ["Si", 0.3333, 0.0, 0.4526], ["Si", 0.1667, 0.1667, 0.4526], ["Si", 0.3333, 0.5, 0.4526], ["Si", 0.5, 0.8333, 0.4526], ["Si", 0.5, 0.3333, 0.4526], ["Si", 0.6667, 0.6667, 0.4526], ["Si", 0.8333, 0.0, 0.4526], ["Si", 0.6667, 0.1667, 0.4526], ["Si", 0.8333, 0.5, 0.4526], ["Si", 0.0, 0.8333, 0.4526], ["Si", 0.0, 0.3333, 0.4526], ["C", 1.0, 0.5, 0.4383], ["C", 0.1667, 0.8333, 0.4383], ["C", 0.0, 0.0, 0.4383], ["C", 0.1667, 0.3333, 0.4383], ["C", 0.3333, 0.6667, 0.4383], ["C", 0.3333, 0.1667, 0.4383], ["C", 0.5, 0.5, 0.4383], ["C", 0.6667, 0.8333, 0.4383], ["C", 0.5, 1.0, 0.4383], ["C", 0.6667, 0.3333, 0.4383], ["C", 0.8333, 0.6667, 0.4383], ["C", 0.8333, 0.1667, 0.4383], ["Si", 1.0, 0.5, 0.3952], ["Si", 0.1667, 0.8333, 0.3952], ["Si", 0.0, 0.0, 0.3952], ["Si", 0.1667, 0.3333, 0.3952], ["Si", 0.3333, 0.6667, 0.3952], ["Si", 0.3333, 0.1667, 0.3952], ["Si", 0.5, 0.5, 0.3952], ["Si", 0.6667, 0.8333, 0.3952], ["Si", 0.5, 1.0, 0.3952], ["Si", 0.6667, 0.3333, 0.3952], ["Si", 0.8333, 0.6667, 0.3952], ["Si", 0.8333, 0.1667, 0.3952], ["C", 0.1667, 0.6667, 0.3808], ["C", 0.3333, 0.0, 0.3808], ["C", 0.1667, 0.1667, 0.3808], ["C", 0.3333, 0.5, 0.3808], ["C", 0.5, 0.8333, 0.3808], ["C", 0.5, 0.3333, 0.3808], ["C", 0.6667, 0.6667, 0.3808], ["C", 0.8333, 0.0, 0.3808], ["C", 0.6667, 0.1667, 0.3808], ["C", 0.8333, 0.5, 0.3808], ["C", 0.0, 0.8333, 0.3808], ["C", 0.0, 0.3333, 0.3808], ["H", 0.1667, 0.6667, 0.3564], ["H", 0.3333, 0.0, 0.3564], ["H", 0.1667, 0.1667, 0.3564], ["H", 0.3333, 0.5, 0.3564], ["H", 0.5, 0.8333, 0.3564], ["H", 0.5, 0.3333, 0.3564], ["H", 0.6667, 0.6667, 0.3564], ["H", 0.8333, 0.0, 0.3564], ["H", 0.6667, 0.1667, 0.3564], ["H", 0.8333, 0.5, 0.3564], ["H", 0.0, 0.8333, 0.3564], ["H", 0.0, 0.3333, 0.3564], ["Si", 0.0079, 0.501, 0.9998], ["Si", 0.1668, 0.8328, 0.9997], ["Si", 0.0061, 0.0019, 0.0004], ["Si", 0.1714, 0.3367, 0.0002], ["Si", 0.3354, 0.6689, 0.0005], ["Si", 0.3356, 0.1688, 0.9988], ["Si", 0.5076, 0.5062, 0.9982], ["Si", 0.6722, 0.8374, 0.9998], ["Si", 0.5005, 0.9998, 0.0004], ["Si", 0.6725, 0.3446, 0.9974], ["Si", 0.8371, 0.6712, 0.0011], ["Si", 0.8354, 0.172, 0.0004], ["C", 0.1701, 0.6688, 0.0148], ["C", 0.3349, 0.0007, 0.0137], ["C", 0.1697, 0.1694, 0.0143], ["C", 0.3393, 0.5037, 0.0136], ["C", 0.5035, 0.8353, 0.0145], ["C", 0.5036, 0.3373, 0.0127], ["C", 0.6701, 0.67, 0.0145], ["C", 0.8383, 0.0045, 0.0137], ["C", 0.6663, 0.1717, 0.013], ["C", 0.8392, 0.5037, 0.0135], ["C", 0.0022, 0.8353, 0.0156], ["C", 0.0032, 0.3338, 0.015], ["Si", 0.1671, 0.6671, 0.0574], ["Si", 0.3335, 0.0, 0.057], ["Si", 0.167, 0.1671, 0.0572], ["Si", 0.3348, 0.5006, 0.057], ["Si", 0.5003, 0.8335, 0.0574], ["Si", 0.5008, 0.3341, 0.0565], ["Si", 0.6669, 0.6671, 0.0574], ["Si", 0.8345, 0.0008, 0.0571], ["Si", 0.6661, 0.1681, 0.0568], ["Si", 0.8343, 0.5003, 0.057], ["Si", 0.0003, 0.8336, 0.0578], ["Si", 0.0005, 0.3332, 0.0575], ["C", 0.1667, 0.5, 0.0716], ["C", 0.3333, 0.8333, 0.0716], ["C", 0.1667, 1.0, 0.0716], ["C", 0.3333, 0.3333, 0.0716], ["C", 0.5, 0.6667, 0.0716], ["C", 0.5, 0.1667, 0.0716], ["C", 0.6667, 0.5, 0.0716], ["C", 0.8333, 0.8333, 0.0716], ["C", 0.6667, 1.0, 0.0716], ["C", 0.8333, 0.3333, 0.0716], ["C", 0.0, 0.6667, 0.0716], ["C", 0.0, 0.1667, 0.0716], ["Si", 0.1667, 0.5, 0.1148], ["Si", 0.3333, 0.8333, 0.1148], ["Si", 0.1667, 1.0, 0.1148], ["Si", 0.3333, 0.3333, 0.1148], ["Si", 0.5, 0.6667, 0.1148], ["Si", 0.5, 0.1667, 0.1148], ["Si", 0.6667, 0.5, 0.1148], ["Si", 0.8333, 0.8333, 0.1148], ["Si", 0.6667, 1.0, 0.1148], ["Si", 0.8333, 0.3333, 0.1148], ["Si", 0.0, 0.6667, 0.1148], ["Si", 0.0, 0.1667, 0.1148], ["C", 0.1667, 0.6667, 0.1292], ["C", 0.3333, 0.0, 0.1292], ["C", 0.1667, 0.1667, 0.1292], ["C", 0.3333, 0.5, 0.1292], ["C", 0.5, 0.8333, 0.1292], ["C", 0.5, 0.3333, 0.1292], ["C", 0.6667, 0.6667, 0.1292], ["C", 0.8333, 0.0, 0.1292], ["C", 0.6667, 0.1667, 0.1292], ["C", 0.8333, 0.5, 0.1292], ["C", 0.0, 0.8333, 0.1292], ["C", 0.0, 0.3333, 0.1292], ["Si", 0.1667, 0.6667, 0.1722], ["Si", 0.3333, 0.0, 0.1722], ["Si", 0.1667, 0.1667, 0.1722], ["Si", 0.3333, 0.5, 0.1722], ["Si", 0.5, 0.8333, 0.1722], ["Si", 0.5, 0.3333, 0.1722], ["Si", 0.6667, 0.6667, 0.1722], ["Si", 0.8333, 0.0, 0.1722], ["Si", 0.6667, 0.1667, 0.1722], ["Si", 0.8333, 0.5, 0.1722], ["Si", 0.0, 0.8333, 0.1722], ["Si", 0.0, 0.3333, 0.1722], ["C", 1.0, 0.5, 0.1864], ["C", 0.1667, 0.8333, 0.1864], ["C", 0.0, 0.0, 0.1864], ["C", 0.1667, 0.3333, 0.1864], ["C", 0.3333, 0.6667, 0.1864], ["C", 0.3333, 0.1667, 0.1864], ["C", 0.5, 0.5, 0.1864], ["C", 0.6667, 0.8333, 0.1864], ["C", 0.5, 1.0, 0.1864], ["C", 0.6667, 0.3333, 0.1864], ["C", 0.8333, 0.6667, 0.1864], ["C", 0.8333, 0.1667, 0.1864], ["Si", 1.0, 0.5, 0.2296], ["Si", 0.1667, 0.8333, 0.2296], ["Si", 0.0, 0.0, 0.2296], ["Si", 0.1667, 0.3333, 0.2296], ["Si", 0.3333, 0.6667, 0.2296], ["Si", 0.3333, 0.1667, 0.2296], ["Si", 0.5, 0.5, 0.2296], ["Si", 0.6667, 0.8333, 0.2296], ["Si", 0.5, 1.0, 0.2296], ["Si", 0.6667, 0.3333, 0.2296], ["Si", 0.8333, 0.6667, 0.2296], ["Si", 0.8333, 0.1667, 0.2296], ["C", 0.1667, 0.6667, 0.244], ["C", 0.3333, 0.0, 0.244], ["C", 0.1667, 0.1667, 0.244], ["C", 0.3333, 0.5, 0.244], ["C", 0.5, 0.8333, 0.244], ["C", 0.5, 0.3333, 0.244], ["C", 0.6667, 0.6667, 0.244], ["C", 0.8333, 0.0, 0.244], ["C", 0.6667, 0.1667, 0.244], ["C", 0.8333, 0.5, 0.244], ["C", 0.0, 0.8333, 0.244], ["C", 0.0, 0.3333, 0.244], ["H", 0.1667, 0.6667, 0.2684], ["H", 0.3333, 0.0, 0.2684], ["H", 0.1667, 0.1667, 0.2684], ["H", 0.3333, 0.5, 0.2684], ["H", 0.5, 0.8333, 0.2684], ["H", 0.5, 0.3333, 0.2684], ["H", 0.6667, 0.6667, 0.2684], ["H", 0.8333, 0.0, 0.2684], ["H", 0.6667, 0.1667, 0.2684], ["H", 0.8333, 0.5, 0.2684], ["H", 0.0, 0.8333, 0.2684], ["H", 0.0, 0.3333, 0.2684], ["O", 0.8537, 0.0152, 0.7132], ["O", 0.0302, 0.671, 0.8321], ["Be", 0.118, 0.3626, 0.7948], ["O", 0.8336, 0.3986, 0.763], ["Ta", 0.0027, 0.1231, 0.8965], ["O", 0.1666, 0.177, 0.7095], ["O", 0.994, 0.1341, 0.8533], ["Be", 0.1171, 0.1025, 0.785], ["O", 0.659, 0.3307, 0.6608], ["O", 0.8568, 0.6421, 0.9046], ["Ta", 0.1656, 0.4828, 0.9337], ["O", 0.4832, 0.8442, 0.7079], ["O", 0.6557, 0.6964, 0.9092], ["O", 0.0372, 0.5951, 0.7154], ["Ta", 0.9021, 0.7959, 0.7736], ["O", 0.5557, 0.7626, 0.7574], ["O", 0.9218, 0.9077, 0.8817], ["O", 0.6903, 0.2046, 0.7095], ["O", 0.0304, 0.491, 0.9638], ["Be", 0.0765, 0.6365, 0.6807], ["Be", 0.4346, 0.92, 0.7923], ["O", 0.8131, 0.0083, 0.9166], ["O", 0.3101, 0.9155, 0.8104], ["O", 0.3044, 0.1199, 0.8504], ["Be", 0.2201, 0.5516, 0.7609], ["O", 0.273, 0.7035, 0.7493], ["Be", 0.4409, 0.7913, 0.7433], ["O", 0.8169, 0.1786, 0.9635], ["O", 0.0907, 0.4907, 0.7839], ["Be", 0.3289, 0.1762, 0.6971], ["O", 0.0459, 0.3132, 0.9095], ["Ta", 0.5055, 0.0278, 0.7158], ["O", 0.745, 0.4807, 0.7135], ["O", 0.1374, 0.5331, 0.8612], ["Be", 0.612, 0.6697, 0.7424], ["O", 0.4658, 0.6942, 0.8607], ["Be", 0.0024, 0.8239, 0.9562], ["O", 0.8401, 0.366, 0.8218], ["O", 0.3768, 0.6712, 0.662], ["Ta", 0.1908, 0.9312, 0.838], ["O", 0.6796, 0.8524, 0.6633], ["O", 0.5453, 0.5149, 0.762], ["O", 0.5392, 0.524, 0.9609], ["Be", 0.6968, 0.5891, 0.8271], ["O", 0.3349, 0.5614, 0.9081], ["Be", 0.5476, 0.8356, 0.8416], ["O", 0.9838, 0.0156, 0.6619], ["O", 0.2526, 0.4362, 0.7473], ["Ta", 0.0179, 0.614, 0.88], ["O", 0.3218, 0.1628, 0.9625], ["Ta", 0.677, 0.064, 0.9333], ["Ta", 0.012, 0.1535, 0.7339], ["Be", 0.7558, 0.3235, 0.8529], ["O", 0.4477, 0.3325, 0.7109], ["O", 0.5467, 0.4624, 0.8357], ["O", 0.5393, 0.0438, 0.6641], ["Ta", 0.3774, 0.3621, 0.7501], ["O", 0.2853, 0.1658, 0.6619], ["O", 0.2842, 0.2042, 0.7762], ["Be", 0.4917, 0.6947, 0.899], ["O", 0.5915, 0.2426, 0.8526], ["O", 0.7859, 0.7354, 0.7415], ["Be", 0.4368, 0.8173, 0.9469], ["O", 0.6869, 0.3841, 0.96], ["O", 0.7832, 0.6381, 0.6623], ["O", 0.1138, 0.6153, 0.9148], ["O", 0.4825, 0.4686, 0.6573], ["O", 0.0237, 0.9858, 0.9627], ["Be", 0.7995, 0.7359, 0.8866], ["O", 0.0378, 0.208, 0.7784], ["Be", 0.5126, 0.7456, 0.684], ["O", 0.3024, 0.3484, 0.8718], ["Ta", 0.6192, 0.5122, 0.6882], ["O", 0.6759, 0.8476, 0.9633], ["O", 0.8565, 0.435, 0.8758], ["O", 0.9813, 0.3074, 0.7127], ["O", 0.1349, 0.7799, 0.664], ["O", 0.1262, 0.3042, 0.6603], ["Be", 0.9967, 0.3254, 0.6745], ["O", 0.033, 0.7193, 0.7673], ["Be", 0.6889, 0.8326, 0.9288], ["O", 0.0105, 0.4849, 0.6624], ["Be", 0.8311, 0.9558, 0.68], ["O", 0.4827, 0.9748, 0.7572], ["O", 0.5611, 0.3986, 0.9021], ["Be", 0.18, 0.0964, 0.9461], ["O", 0.7023, 0.9472, 0.8513], ["Ta", 0.9413, 0.5319, 0.801], ["O", 0.1542, 0.1144, 0.9127], ["O", 0.0243, 0.9924, 0.7568], ["Be", 0.6193, 0.8287, 0.7877], ["Be", 0.1267, 0.6951, 0.7434], ["O", 0.7696, 0.7175, 0.8495], ["O", 0.1422, 0.8245, 0.9631], ["Be", 0.1364, 0.165, 0.6727], ["Ta", 0.6798, 0.5243, 0.9325], ["O", 0.7992, 0.6077, 0.7988], ["O", 0.8348, 0.2003, 0.6603], ["O", 0.6676, 0.1785, 0.9071], ["O", 0.1524, 0.8337, 0.8749], ["Ta", 0.861, 0.4034, 0.7235], ["O", 0.0464, 0.9582, 0.8134], ["O", 0.3328, 0.673, 0.9626], ["O", 0.5679, 0.6415, 0.7053], ["O", 0.3508, 0.0516, 0.7096], ["Ta", 0.4694, 0.3109, 0.8631], ["Ta", 0.8582, 0.9298, 0.8413], ["O", 0.4987, 0.9778, 0.962], ["O", 0.1832, 0.3525, 0.9632], ["O", 0.846, 0.688, 0.9631], ["O", 0.2506, 0.4328, 0.8161], ["Ta", 0.2923, 0.5044, 0.8559], ["Be", 0.6845, 0.1995, 0.6718], ["O", 0.7755, 0.8569, 0.7979], ["O", 0.519, 0.8568, 0.8082], ["O", 0.5332, 0.8474, 0.9179]]}, "structure_after_r2scan": {"lattice_angstrom": [[9.228, 5.328, 0.0], [-9.228, 5.328, 0.0], [0.0, 0.0, 43.862]], "sites_fractional": [["Si", 0.0004, 0.4972, 0.6242], ["Si", 0.1591, 0.8208, 0.6281], ["Si", 0.9936, 0.9981, 0.6244], ["Si", 0.1597, 0.3294, 0.6232], ["Si", 0.3401, 0.6661, 0.6265], ["Si", 0.3239, 0.1632, 0.6252], ["Si", 0.4919, 0.4929, 0.6212], ["Si", 0.665, 0.835, 0.6253], ["Si", 0.5021, 0.004, 0.6271], ["Si", 0.6622, 0.3329, 0.6236], ["Si", 0.8229, 0.6611, 0.6254], ["Si", 0.831, 0.1703, 0.6229], ["C", 0.1686, 0.6634, 0.6113], ["C", 0.3282, 0.9952, 0.614], ["C", 0.1608, 0.1631, 0.6096], ["C", 0.3272, 0.496, 0.6098], ["C", 0.5005, 0.837, 0.6114], ["C", 0.4939, 0.3265, 0.6093], ["C", 0.6608, 0.6657, 0.6102], ["C", 0.8299, 0.0005, 0.6104], ["C", 0.6636, 0.1668, 0.6097], ["C", 0.8326, 0.4999, 0.611], ["C", 0.9948, 0.8295, 0.6128], ["C", 0.9973, 0.3328, 0.6088], ["Si", 0.1676, 0.6662, 0.5681], ["Si", 0.3324, 0.9986, 0.5688], ["Si", 0.1657, 0.166, 0.567], ["Si", 0.3315, 0.4994, 0.5671], ["Si", 0.5001, 0.8344, 0.568], ["Si", 0.4985, 0.3311, 0.5668], ["Si", 0.6659, 0.6671, 0.5673], ["Si", 0.8324, 1.0, 0.5673], ["Si", 0.6657, 0.1663, 0.5671], ["Si", 0.8336, 0.5003, 0.5676], ["Si", 0.9992, 0.8324, 0.5683], ["Si", 0.9998, 0.3336, 0.5666], ["C", 0.1667, 0.5, 0.5531], ["C", 0.3333, 0.8333, 0.5531], ["C", 0.1667, 1.0, 0.5531], ["C", 0.3333, 0.3333, 0.5531], ["C", 0.5, 0.6667, 0.5531], ["C", 0.5, 0.1667, 0.5531], ["C", 0.6667, 0.5, 0.5531], ["C", 0.8333, 0.8333, 0.5531], ["C", 0.6667, 1.0, 0.5531], ["C", 0.8333, 0.3333, 0.5531], ["C", 0.0, 0.6667, 0.5531], ["C", 0.0, 0.1667, 0.5531], ["Si", 0.1667, 0.5, 0.51], ["Si", 0.3333, 0.8333, 0.51], ["Si", 0.1667, 1.0, 0.51], ["Si", 0.3333, 0.3333, 0.51], ["Si", 0.5, 0.6667, 0.51], ["Si", 0.5, 0.1667, 0.51], ["Si", 0.6667, 0.5, 0.51], ["Si", 0.8333, 0.8333, 0.51], ["Si", 0.6667, 1.0, 0.51], ["Si", 0.8333, 0.3333, 0.51], ["Si", 0.0, 0.6667, 0.51], ["Si", 0.0, 0.1667, 0.51], ["C", 0.1667, 0.6667, 0.4956], ["C", 0.3333, 0.0, 0.4956], ["C", 0.1667, 0.1667, 0.4956], ["C", 0.3333, 0.5, 0.4956], ["C", 0.5, 0.8333, 0.4956], ["C", 0.5, 0.3333, 0.4956], ["C", 0.6667, 0.6667, 0.4956], ["C", 0.8333, 0.0, 0.4956], ["C", 0.6667, 0.1667, 0.4956], ["C", 0.8333, 0.5, 0.4956], ["C", 0.0, 0.8333, 0.4956], ["C", 0.0, 0.3333, 0.4956], ["Si", 0.1667, 0.6667, 0.4526], ["Si", 0.3333, 0.0, 0.4526], ["Si", 0.1667, 0.1667, 0.4526], ["Si", 0.3333, 0.5, 0.4526], ["Si", 0.5, 0.8333, 0.4526], ["Si", 0.5, 0.3333, 0.4526], ["Si", 0.6667, 0.6667, 0.4526], ["Si", 0.8333, 0.0, 0.4526], ["Si", 0.6667, 0.1667, 0.4526], ["Si", 0.8333, 0.5, 0.4526], ["Si", 0.0, 0.8333, 0.4526], ["Si", 0.0, 0.3333, 0.4526], ["C", 1.0, 0.5, 0.4383], ["C", 0.1667, 0.8333, 0.4383], ["C", 0.0, 0.0, 0.4383], ["C", 0.1667, 0.3333, 0.4383], ["C", 0.3333, 0.6667, 0.4383], ["C", 0.3333, 0.1667, 0.4383], ["C", 0.5, 0.5, 0.4383], ["C", 0.6667, 0.8333, 0.4383], ["C", 0.5, 1.0, 0.4383], ["C", 0.6667, 0.3333, 0.4383], ["C", 0.8333, 0.6667, 0.4383], ["C", 0.8333, 0.1667, 0.4383], ["Si", 1.0, 0.5, 0.3952], ["Si", 0.1667, 0.8333, 0.3952], ["Si", 0.0, 0.0, 0.3952], ["Si", 0.1667, 0.3333, 0.3952], ["Si", 0.3333, 0.6667, 0.3952], ["Si", 0.3333, 0.1667, 0.3952], ["Si", 0.5, 0.5, 0.3952], ["Si", 0.6667, 0.8333, 0.3952], ["Si", 0.5, 1.0, 0.3952], ["Si", 0.6667, 0.3333, 0.3952], ["Si", 0.8333, 0.6667, 0.3952], ["Si", 0.8333, 0.1667, 0.3952], ["C", 0.1667, 0.6667, 0.3808], ["C", 0.3333, 0.0, 0.3808], ["C", 0.1667, 0.1667, 0.3808], ["C", 0.3333, 0.5, 0.3808], ["C", 0.5, 0.8333, 0.3808], ["C", 0.5, 0.3333, 0.3808], ["C", 0.6667, 0.6667, 0.3808], ["C", 0.8333, 0.0, 0.3808], ["C", 0.6667, 0.1667, 0.3808], ["C", 0.8333, 0.5, 0.3808], ["C", 0.0, 0.8333, 0.3808], ["C", 0.0, 0.3333, 0.3808], ["H", 0.1667, 0.6667, 0.3564], ["H", 0.3333, 0.0, 0.3564], ["H", 0.1667, 0.1667, 0.3564], ["H", 0.3333, 0.5, 0.3564], ["H", 0.5, 0.8333, 0.3564], ["H", 0.5, 0.3333, 0.3564], ["H", 0.6667, 0.6667, 0.3564], ["H", 0.8333, 0.0, 0.3564], ["H", 0.6667, 0.1667, 0.3564], ["H", 0.8333, 0.5, 0.3564], ["H", 0.0, 0.8333, 0.3564], ["H", 0.0, 0.3333, 0.3564], ["Si", 0.0083, 0.4998, 0.9999], ["Si", 0.1669, 0.8316, 0.9998], ["Si", 0.0059, 0.0011, 0.0008], ["Si", 0.1716, 0.3355, 0.0006], ["Si", 0.3352, 0.6678, 0.0008], ["Si", 0.3358, 0.1675, 0.9991], ["Si", 0.5073, 0.5045, 0.9987], ["Si", 0.6719, 0.8359, 0.0001], ["Si", 0.5006, 0.9982, 0.0004], ["Si", 0.6723, 0.3426, 0.9981], ["Si", 0.8369, 0.6698, 0.0014], ["Si", 0.8354, 0.1704, 0.0007], ["C", 0.1701, 0.668, 0.0148], ["C", 0.3353, 0.9997, 0.0136], ["C", 0.17, 0.1685, 0.0145], ["C", 0.3394, 0.5028, 0.0138], ["C", 0.5035, 0.834, 0.0146], ["C", 0.5035, 0.336, 0.013], ["C", 0.6701, 0.6689, 0.0146], ["C", 0.8381, 0.0033, 0.0137], ["C", 0.6663, 0.1703, 0.0131], ["C", 0.8398, 0.5027, 0.0135], ["C", 0.0021, 0.8343, 0.0156], ["C", 0.003, 0.3325, 0.015], ["Si", 0.1671, 0.667, 0.0574], ["Si", 0.3335, 0.9996, 0.057], ["Si", 0.1668, 0.1669, 0.0573], ["Si", 0.3349, 0.5005, 0.0571], ["Si", 0.5002, 0.8331, 0.0575], ["Si", 0.5006, 0.3338, 0.0566], ["Si", 0.6669, 0.6669, 0.0574], ["Si", 0.8346, 0.0007, 0.0572], ["Si", 0.6659, 0.1677, 0.0569], ["Si", 0.8345, 0.5002, 0.057], ["Si", 0.0002, 0.8333, 0.0579], ["Si", 0.0004, 0.3328, 0.0575], ["C", 0.1667, 0.5, 0.0716], ["C", 0.3333, 0.8333, 0.0716], ["C", 0.1667, 1.0, 0.0716], ["C", 0.3333, 0.3333, 0.0716], ["C", 0.5, 0.6667, 0.0716], ["C", 0.5, 0.1667, 0.0716], ["C", 0.6667, 0.5, 0.0716], ["C", 0.8333, 0.8333, 0.0716], ["C", 0.6667, 1.0, 0.0716], ["C", 0.8333, 0.3333, 0.0716], ["C", 0.0, 0.6667, 0.0716], ["C", 0.0, 0.1667, 0.0716], ["Si", 0.1667, 0.5, 0.1148], ["Si", 0.3333, 0.8333, 0.1148], ["Si", 0.1667, 1.0, 0.1148], ["Si", 0.3333, 0.3333, 0.1148], ["Si", 0.5, 0.6667, 0.1148], ["Si", 0.5, 0.1667, 0.1148], ["Si", 0.6667, 0.5, 0.1148], ["Si", 0.8333, 0.8333, 0.1148], ["Si", 0.6667, 1.0, 0.1148], ["Si", 0.8333, 0.3333, 0.1148], ["Si", 0.0, 0.6667, 0.1148], ["Si", 0.0, 0.1667, 0.1148], ["C", 0.1667, 0.6667, 0.1292], ["C", 0.3333, 0.0, 0.1292], ["C", 0.1667, 0.1667, 0.1292], ["C", 0.3333, 0.5, 0.1292], ["C", 0.5, 0.8333, 0.1292], ["C", 0.5, 0.3333, 0.1292], ["C", 0.6667, 0.6667, 0.1292], ["C", 0.8333, 0.0, 0.1292], ["C", 0.6667, 0.1667, 0.1292], ["C", 0.8333, 0.5, 0.1292], ["C", 0.0, 0.8333, 0.1292], ["C", 0.0, 0.3333, 0.1292], ["Si", 0.1667, 0.6667, 0.1722], ["Si", 0.3333, 0.0, 0.1722], ["Si", 0.1667, 0.1667, 0.1722], ["Si", 0.3333, 0.5, 0.1722], ["Si", 0.5, 0.8333, 0.1722], ["Si", 0.5, 0.3333, 0.1722], ["Si", 0.6667, 0.6667, 0.1722], ["Si", 0.8333, 0.0, 0.1722], ["Si", 0.6667, 0.1667, 0.1722], ["Si", 0.8333, 0.5, 0.1722], ["Si", 0.0, 0.8333, 0.1722], ["Si", 0.0, 0.3333, 0.1722], ["C", 1.0, 0.5, 0.1864], ["C", 0.1667, 0.8333, 0.1864], ["C", 0.0, 0.0, 0.1864], ["C", 0.1667, 0.3333, 0.1864], ["C", 0.3333, 0.6667, 0.1864], ["C", 0.3333, 0.1667, 0.1864], ["C", 0.5, 0.5, 0.1864], ["C", 0.6667, 0.8333, 0.1864], ["C", 0.5, 1.0, 0.1864], ["C", 0.6667, 0.3333, 0.1864], ["C", 0.8333, 0.6667, 0.1864], ["C", 0.8333, 0.1667, 0.1864], ["Si", 1.0, 0.5, 0.2296], ["Si", 0.1667, 0.8333, 0.2296], ["Si", 0.0, 0.0, 0.2296], ["Si", 0.1667, 0.3333, 0.2296], ["Si", 0.3333, 0.6667, 0.2296], ["Si", 0.3333, 0.1667, 0.2296], ["Si", 0.5, 0.5, 0.2296], ["Si", 0.6667, 0.8333, 0.2296], ["Si", 0.5, 1.0, 0.2296], ["Si", 0.6667, 0.3333, 0.2296], ["Si", 0.8333, 0.6667, 0.2296], ["Si", 0.8333, 0.1667, 0.2296], ["C", 0.1667, 0.6667, 0.244], ["C", 0.3333, 0.0, 0.244], ["C", 0.1667, 0.1667, 0.244], ["C", 0.3333, 0.5, 0.244], ["C", 0.5, 0.8333, 0.244], ["C", 0.5, 0.3333, 0.244], ["C", 0.6667, 0.6667, 0.244], ["C", 0.8333, 0.0, 0.244], ["C", 0.6667, 0.1667, 0.244], ["C", 0.8333, 0.5, 0.244], ["C", 0.0, 0.8333, 0.244], ["C", 0.0, 0.3333, 0.244], ["H", 0.1667, 0.6667, 0.2684], ["H", 0.3333, 0.0, 0.2684], ["H", 0.1667, 0.1667, 0.2684], ["H", 0.3333, 0.5, 0.2684], ["H", 0.5, 0.8333, 0.2684], ["H", 0.5, 0.3333, 0.2684], ["H", 0.6667, 0.6667, 0.2684], ["H", 0.8333, 0.0, 0.2684], ["H", 0.6667, 0.1667, 0.2684], ["H", 0.8333, 0.5, 0.2684], ["H", 0.0, 0.8333, 0.2684], ["H", 0.0, 0.3333, 0.2684], ["O", 0.8509, 0.0111, 0.7134], ["O", 0.0291, 0.6633, 0.8323], ["Be", 0.1184, 0.3584, 0.7948], ["O", 0.8356, 0.3933, 0.7622], ["Ta", 0.0054, 0.1202, 0.8967], ["O", 0.1656, 0.1764, 0.71], ["O", 0.9953, 0.1305, 0.8534], ["Be", 0.1177, 0.0986, 0.7844], ["O", 0.6588, 0.3282, 0.6611], ["O", 0.8607, 0.6402, 0.9044], ["Ta", 0.1679, 0.4799, 0.9342], ["O", 0.4845, 0.8386, 0.708], ["O", 0.6595, 0.6958, 0.9095], ["O", 0.0397, 0.5943, 0.7154], ["Ta", 0.9027, 0.792, 0.7733], ["O", 0.5549, 0.7553, 0.7577], ["O", 0.9247, 0.9054, 0.8818], ["O", 0.6899, 0.2012, 0.7096], ["O", 0.0322, 0.4885, 0.9639], ["Be", 0.0785, 0.6353, 0.6807], ["Be", 0.4391, 0.918, 0.792], ["O", 0.8161, 0.0069, 0.9171], ["O", 0.3142, 0.9129, 0.8102], ["O", 0.3074, 0.1164, 0.8506], ["Be", 0.2211, 0.548, 0.7607], ["O", 0.2747, 0.7012, 0.7498], ["Be", 0.4429, 0.7884, 0.7433], ["O", 0.8167, 0.1764, 0.9637], ["O", 0.092, 0.4868, 0.7839], ["Be", 0.3375, 0.1725, 0.6961], ["O", 0.0471, 0.3087, 0.9103], ["Ta", 0.5064, 0.0228, 0.7151], ["O", 0.7454, 0.4784, 0.7137], ["O", 0.1429, 0.5315, 0.8615], ["Be", 0.6098, 0.6619, 0.7424], ["O", 0.4679, 0.6932, 0.8609], ["Be", 0.0024, 0.8232, 0.9565], ["O", 0.8374, 0.3609, 0.8214], ["O", 0.3761, 0.669, 0.6622], ["Ta", 0.195, 0.9291, 0.8377], ["O", 0.6801, 0.8498, 0.6635], ["O", 0.5427, 0.5062, 0.7617], ["O", 0.5393, 0.5212, 0.9612], ["Be", 0.6998, 0.5884, 0.8272], ["O", 0.3379, 0.5585, 0.9085], ["Be", 0.5503, 0.8337, 0.8416], ["O", 0.9851, 0.0151, 0.6623], ["O", 0.2529, 0.4327, 0.7471], ["Ta", 0.0186, 0.6126, 0.8805], ["O", 0.3237, 0.1619, 0.9628], ["Ta", 0.679, 0.0627, 0.9334], ["Ta", 0.0099, 0.1495, 0.734], ["Be", 0.7582, 0.321, 0.8531], ["O", 0.4504, 0.3272, 0.7101], ["O", 0.5504, 0.4625, 0.8366], ["O", 0.5393, 0.0409, 0.6643], ["Ta", 0.3755, 0.3558, 0.7489], ["O", 0.2863, 0.1633, 0.6621], ["O", 0.2843, 0.2001, 0.7754], ["Be", 0.4922, 0.6927, 0.8989], ["O", 0.5939, 0.2404, 0.8537], ["O", 0.7836, 0.7296, 0.7418], ["Be", 0.4402, 0.8151, 0.9471], ["O", 0.6868, 0.3821, 0.9605], ["O", 0.7849, 0.6377, 0.6624], ["O", 0.1143, 0.6114, 0.9149], ["O", 0.4829, 0.4687, 0.6576], ["O", 0.0247, 0.9851, 0.963], ["Be", 0.8019, 0.7336, 0.8869], ["O", 0.0367, 0.203, 0.7786], ["Be", 0.5127, 0.7419, 0.6838], ["O", 0.3033, 0.3445, 0.8721], ["Ta", 0.6215, 0.5108, 0.6879], ["O", 0.6746, 0.8451, 0.9635], ["O", 0.8632, 0.4303, 0.8757], ["O", 0.9819, 0.3043, 0.7125], ["O", 0.1361, 0.7792, 0.6642], ["O", 0.1271, 0.3028, 0.6606], ["Be", 0.9974, 0.3231, 0.6744], ["O", 0.0337, 0.715, 0.7673], ["Be", 0.6885, 0.8306, 0.929], ["O", 0.0109, 0.4832, 0.6626], ["Be", 0.8317, 0.9543, 0.6799], ["O", 0.4869, 0.9709, 0.7569], ["O", 0.5632, 0.3969, 0.9025], ["Be", 0.1816, 0.0944, 0.9466], ["O", 0.7047, 0.9431, 0.8516], ["Ta", 0.9419, 0.5271, 0.8009], ["O", 0.1566, 0.1113, 0.913], ["O", 0.0241, 0.9879, 0.7566], ["Be", 0.6206, 0.8235, 0.7877], ["Be", 0.129, 0.6937, 0.7434], ["O", 0.7739, 0.7152, 0.8498], ["O", 0.1414, 0.8228, 0.9633], ["Be", 0.1384, 0.1644, 0.6729], ["Ta", 0.6804, 0.5219, 0.9335], ["O", 0.8007, 0.6044, 0.7989], ["O", 0.8348, 0.1989, 0.6605], ["O", 0.6702, 0.1796, 0.9077], ["O", 0.1582, 0.8308, 0.8744], ["Ta", 0.8631, 0.4017, 0.7227], ["O", 0.0493, 0.9555, 0.8133], ["O", 0.3339, 0.6714, 0.9627], ["O", 0.5663, 0.6363, 0.7056], ["O", 0.3501, 0.0455, 0.71], ["Ta", 0.472, 0.3095, 0.8637], ["Ta", 0.8612, 0.9276, 0.8413], ["O", 0.5003, 0.9753, 0.962], ["O", 0.1848, 0.3504, 0.9635], ["O", 0.8456, 0.6866, 0.9631], ["O", 0.2508, 0.4274, 0.8161], ["Ta", 0.2954, 0.5017, 0.8556], ["Be", 0.6847, 0.1971, 0.6718], ["O", 0.776, 0.8506, 0.7981], ["O", 0.5236, 0.8555, 0.8082], ["O", 0.5349, 0.8442, 0.9179]]}, "definitions": "The barrier for holes is the channel's valence edge less the insulator's, and that for electrons is the insulator's conduction edge less the channel's. By our own rule, the glass's valence edge passes over one filled level for every 20 anions, which in oxides usually puts it 0.2 to 0.7 eV under the highest, and with nitrogen can put it further. Its conduction edge passes over up to as many empty levels that are spread over fewer than ten atoms.", "run_times": ["r²SCAN and HSE06 on the channel's crystal (8 atoms): 8 s on 16 vCPUs (Intel Xeon).", "melt, quench and vibrations of the glass with PET-MAD, 6 runs (117 atoms): 2,863 to 4,003 s each on 4 vCPUs (AMD EPYC).", "r²SCAN relaxation of the glass in the DFT code, 6 runs (117 atoms): 340 to 501 s each on 16 vCPUs (AMD EPYC, Intel Xeon).", "levels of the glass in the DFT code, once with HSE06 and twice with dielectric-dependent PBE0, 6 runs (117 atoms): 192 to 860 s each on 16 vCPUs (AMD EPYC, Intel Xeon).", "melt and quench of the insulator on the channel with PET-MAD, 10 runs (284 atoms): 579 to 1,883 s each on 16 vCPUs (AMD EPYC, Intel Xeon).", "r²SCAN relaxation of the stack in the DFT code, 10 runs (380 atoms): 166 to 688 s each on 16 vCPUs (Intel Xeon)."]}